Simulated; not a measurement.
{"material": "amorphous Ho₂Mg₂O₅ on monolayer MoSe₂", "family": "amorphous insulators on monolayer channels", "design": {"channel": "MoSe2", "host": "Mg", "guest": "Ho", "share": 0.5, "nitrogen": 0}, "what": "one cell of amorphous Ho₂Mg₂O₅", "formula": "Ho24Mg24O60", "method": "Quenched from the melt with the learned potential PET-MAD, which also gave the vibrations, and relaxed with its cell in r²SCAN (our DFT code). The gap with vibrations is from one snapshot, so its difference from the gap at rest is noisy. A gap is at Γ. It passes over one filled level for every 20 anions, and up to as many empty ones that are spread over fewer than ten atoms. The optical permittivity is from r²SCAN in VASP.", "check_against_measurements": {"summary": "This method failed its check, against 20 barriers for holes by photoemission on MoS₂ and WS₂ of one or more layers. A change of insulator was 1.31 eV off (root mean square), where 0.5 was allowed and predicting no change gives 1.28. The values were 1.0 eV off, and the worst, one each of TiO₂ and ZnO, 2.5 eV. Three changes of channel on silica were 0.95 eV off, against 0.57. Six conduction edges by internal photoemission were from 0.4 eV too low to 1.4 eV too high. These figures are from before hydrogen was tethered to the anions in the melt. The channel's gap, which the barrier for electrons subtracts, is unchecked, as are the density, the permittivity and the bonds.", "properties": {}}, "known_limit": "Where our DFT code holds a lanthanide's 4f shell in the core, it uses pslibrary's PAW files with an added f projector. That projector was set by agreement with VASP, so a repeat in VASP isn't wholly independent.", "caveats": ["The learned potential treated Ho as Y. DFT has Ho with its 4f shell in the core, so the edges leave out any 4f levels.", "By our own rule, a cell is partly crystallised if its cations' strongest Bragg peak is over half a perfect crystal's. Glassy ones have 0.15 to 0.4 of it, and some lie between.", "The hybrid's gaps of these glasses can miss those of real films by about 2 eV either way. Silica's is 9.9 eV against a measured 8.9 (Afanas'ev and Stesmans, 2000)."], "quench_ps": 13.8, "partly_crystallised": false, "density_g_cm3": 6.292, "optical_permittivity_zz": 3.459, "gap_ev": {"r2scan": 3.738, "hse06": 4.697, "dielectric_dependent_pbe0": 5.783, "dielectric_dependent_pbe0_with_vibrations": 5.708}, "cations": {"Ho": {"anions_around": 6.083, "median_bond_angstrom": 2.27}, "Mg": {"anions_around": 4.542, "median_bond_angstrom": 2.009}}, "largest_force_left_ev_angstrom": 0.026, "structure_from_learned_potential": {"lattice_angstrom": [[11.372, 0.0, 0.0], [0.0, 11.372, 0.0], [0.0, 0.0, 11.372]], "sites_fractional": [["O", 0.4536, 0.4513, 0.7333], ["O", 0.7014, 0.0709, 0.9689], ["O", 0.8345, 0.3001, 0.481], ["Mg", 0.4866, 0.8826, 0.8195], ["O", 0.922, 0.768, 0.2945], ["O", 0.1265, 0.0878, 0.878], ["Mg", 0.2401, 0.1295, 0.268], ["Mg", 0.5848, 0.747, 0.0944], ["Ho", 0.6619, 0.9859, 0.3912], ["O", 0.7503, 0.3614, 0.2382], ["Ho", 0.545, 0.1687, 0.9017], ["O", 0.4549, 0.3211, 0.488], ["O", 0.7172, 0.8203, 0.4941], ["Mg", 0.8881, 0.3562, 0.9246], ["Mg", 0.3712, 0.2153, 0.0948], ["O", 0.9533, 0.9672, 0.056], ["Ho", 0.0642, 0.8739, 0.931], ["Mg", 0.7349, 0.9211, 0.8861], ["O", 0.8982, 0.9717, 0.8053], ["O", 0.6203, 0.1928, 0.7315], ["Ho", 0.9301, 0.1432, 0.4464], ["Ho", 0.3355, 0.6283, 0.0811], ["Ho", 0.7089, 0.1845, 0.1563], ["Mg", 0.8951, 0.3894, 0.3385], ["O", 0.0611, 0.2072, 0.5929], ["O", 0.651, 0.8627, 0.2458], ["Ho", 0.2546, 0.2561, 0.5569], ["O", 0.0135, 0.5198, 0.3265], ["O", 0.2378, 0.9817, 0.6809], ["O", 0.4971, 0.7168, 0.4624], ["Ho", 0.1117, 0.5581, 0.8993], ["O", 0.3001, 0.1168, 0.4298], ["O", 0.8821, 0.2478, 0.7802], ["O", 0.56, 0.2676, 0.0655], ["Mg", 0.4436, 0.1865, 0.3713], ["O", 0.9826, 0.699, 0.9965], ["Ho", 0.2464, 0.7761, 0.6503], ["O", 0.1684, 0.7646, 0.2591], ["O", 0.059, 0.3735, 0.8915], ["Ho", 0.073, 0.8653, 0.4024], ["O", 0.8369, 0.7144, 0.7449], ["O", 0.8308, 0.055, 0.2736], ["O", 0.481, 0.7833, 0.9548], ["Mg", 0.9878, 0.6747, 0.6866], ["Ho", 0.056, 0.0546, 0.7013], ["Ho", 0.6533, 0.352, 0.4146], ["Ho", 0.7672, 0.5407, 0.6457], ["O", 0.1104, 0.7346, 0.7837], ["O", 0.7603, 0.074, 0.5568], ["O", 0.6059, 0.168, 0.3297], ["Mg", 0.7669, 0.245, 0.6475], ["O", 0.7362, 0.7965, 0.9976], ["Ho", 0.6646, 0.473, 0.0916], ["Mg", 0.8249, 0.6684, 0.9227], ["O", 0.3255, 0.2546, 0.931], ["O", 0.98, 0.9646, 0.5437], ["Mg", 0.1529, 0.2424, 0.9577], ["Mg", 0.9199, 0.643, 0.4127], ["O", 0.6595, 0.3891, 0.6081], ["O", 0.4197, 0.7696, 0.1846], ["Mg", 0.2155, 0.9109, 0.1792], ["Mg", 0.5627, 0.7998, 0.598], ["Ho", 0.9957, 0.1262, 0.1618], ["Ho", 0.6538, 0.6787, 0.3564], ["O", 0.037, 0.7027, 0.5255], ["O", 0.2542, 0.8533, 0.4709], ["O", 0.7884, 0.4967, 0.9402], ["O", 0.2984, 0.5589, 0.889], ["O", 0.4208, 0.7714, 0.7116], ["Mg", 0.3405, 0.9891, 0.5307], ["O", 0.5419, 0.505, 0.3724], ["Ho", 0.8211, 0.888, 0.6362], ["Mg", 0.2974, 0.0968, 0.8162], ["O", 0.9694, 0.5048, 0.6689], ["O", 0.2234, 0.8365, 0.0244], ["Mg", 0.5109, 0.3053, 0.6585], ["O", 0.5112, 0.5615, 0.0263], ["O", 0.6407, 0.9112, 0.7384], ["O", 0.3686, 0.2114, 0.7043], ["Mg", 0.3891, 0.4205, 0.3439], ["Mg", 0.3161, 0.3825, 0.8049], ["O", 0.0078, 0.2612, 0.3078], ["O", 0.2214, 0.3901, 0.4218], ["Ho", 0.3394, 0.715, 0.3545], ["O", 0.7019, 0.6353, 0.1763], ["Mg", 0.3893, 0.9106, 0.0392], ["O", 0.3359, 0.0391, 0.1513], ["O", 0.3096, 0.5439, 0.2554], ["O", 0.1469, 0.5275, 0.0866], ["O", 0.2892, 0.6144, 0.5386], ["O", 0.4279, 0.019, 0.8978], ["Ho", 0.4819, 0.6155, 0.8381], ["Ho", 0.8205, 0.8664, 0.1599], ["Mg", 0.6081, 0.0523, 0.6434], ["Ho", 0.4738, 0.5445, 0.5607], ["O", 0.3505, 0.279, 0.2522], ["Ho", 0.04, 0.6552, 0.1782], ["O", 0.5123, 0.9791, 0.5253], ["Mg", 0.0253, 0.3421, 0.7173], ["O", 0.604, 0.6351, 0.6732], ["O", 0.1598, 0.2251, 0.1267], ["O", 0.8757, 0.2276, 0.0423], ["Mg", 0.8639, 0.1171, 0.9059], ["Ho", 0.1615, 0.39, 0.2371], ["O", 0.1906, 0.4025, 0.679], ["Ho", 0.1302, 0.514, 0.5292], ["O", 0.1088, 0.0124, 0.2789], ["O", 0.7815, 0.5581, 0.4526]]}, "structure_after_r2scan": {"lattice_angstrom": [[11.533, -0.113, 0.086], [-0.113, 11.206, -0.035], [0.086, -0.035, 11.236]], "sites_fractional": [["O", 0.4556, 0.4523, 0.7305], ["O", 0.6907, 0.0769, 0.9673], ["O", 0.8356, 0.294, 0.4726], ["Mg", 0.4816, 0.8921, 0.8242], ["O", 0.9273, 0.7636, 0.3006], ["O", 0.1238, 0.0836, 0.8826], ["Mg", 0.2305, 0.1235, 0.2878], ["Mg", 0.5888, 0.7494, 0.0959], ["Ho", 0.6653, 0.9913, 0.3921], ["O", 0.7581, 0.3641, 0.2323], ["Ho", 0.5396, 0.1813, 0.9066], ["O", 0.4524, 0.327, 0.485], ["O", 0.7144, 0.8247, 0.4951], ["Mg", 0.8863, 0.3619, 0.9237], ["Mg", 0.3254, 0.1941, 0.0912], ["O", 0.0039, 0.9327, 0.0956], ["Ho", 0.0706, 0.8652, 0.9279], ["Mg", 0.725, 0.9228, 0.8915], ["O", 0.8928, 0.9764, 0.8123], ["O", 0.6191, 0.1959, 0.7354], ["Ho", 0.9393, 0.1378, 0.4447], ["Ho", 0.3402, 0.6267, 0.0805], ["Ho", 0.7128, 0.1884, 0.1506], ["Mg", 0.8987, 0.3847, 0.3327], ["O", 0.0651, 0.2023, 0.5951], ["O", 0.6547, 0.864, 0.2496], ["Ho", 0.2569, 0.2586, 0.5602], ["O", 0.0177, 0.5176, 0.3204], ["O", 0.2361, 0.9759, 0.6896], ["O", 0.4967, 0.7171, 0.4584], ["Ho", 0.12, 0.5607, 0.9003], ["O", 0.305, 0.116, 0.4384], ["O", 0.8737, 0.2597, 0.7733], ["O", 0.589, 0.2901, 0.0546], ["Mg", 0.444, 0.1872, 0.368], ["O", 0.9876, 0.6895, 0.9908], ["Ho", 0.252, 0.7706, 0.6525], ["O", 0.1699, 0.7705, 0.2629], ["O", 0.0533, 0.3794, 0.8885], ["Ho", 0.0777, 0.861, 0.4126], ["O", 0.8393, 0.7141, 0.7413], ["O", 0.829, 0.0542, 0.2656], ["O", 0.4895, 0.7905, 0.9564], ["Mg", 0.9883, 0.6714, 0.6833], ["Ho", 0.058, 0.0484, 0.7039], ["Ho", 0.6581, 0.3559, 0.4072], ["Ho", 0.7651, 0.5393, 0.6447], ["O", 0.112, 0.7283, 0.7802], ["O", 0.7625, 0.073, 0.5581], ["O", 0.6058, 0.1713, 0.3254], ["Mg", 0.7655, 0.2472, 0.6383], ["O", 0.749, 0.8013, 0.0016], ["Ho", 0.6661, 0.4769, 0.0897], ["Mg", 0.8298, 0.6701, 0.9216], ["O", 0.3151, 0.2582, 0.9303], ["O", 0.9771, 0.9579, 0.5517], ["Mg", 0.1404, 0.2468, 0.9513], ["Mg", 0.9241, 0.6345, 0.4134], ["O", 0.6587, 0.3865, 0.6009], ["O", 0.4246, 0.77, 0.1832], ["Mg", 0.1711, 0.9159, 0.1656], ["Mg", 0.5616, 0.8014, 0.5972], ["Ho", 0.9929, 0.1236, 0.1601], ["Ho", 0.6571, 0.6806, 0.3582], ["O", 0.0446, 0.6961, 0.5227], ["O", 0.257, 0.8534, 0.477], ["O", 0.7854, 0.4992, 0.9373], ["O", 0.305, 0.5613, 0.8874], ["O", 0.4224, 0.7744, 0.7143], ["Mg", 0.3449, 0.9904, 0.5406], ["O", 0.5474, 0.5045, 0.3618], ["Ho", 0.8165, 0.8883, 0.6398], ["Mg", 0.2948, 0.0975, 0.8218], ["O", 0.965, 0.5012, 0.6544], ["O", 0.2219, 0.8156, 0.0214], ["Mg", 0.5112, 0.3044, 0.6557], ["O", 0.5168, 0.5682, 0.0249], ["O", 0.6381, 0.9123, 0.7414], ["O", 0.3692, 0.2085, 0.7038], ["Mg", 0.3913, 0.4194, 0.3356], ["Mg", 0.3175, 0.3875, 0.805], ["O", 0.0098, 0.26, 0.3032], ["O", 0.2192, 0.3841, 0.4194], ["Ho", 0.3407, 0.7223, 0.3524], ["O", 0.7114, 0.6436, 0.1772], ["Mg", 0.3824, 0.9012, 0.0549], ["O", 0.3054, 0.0284, 0.1563], ["O", 0.3106, 0.5463, 0.2572], ["O", 0.1527, 0.5283, 0.0872], ["O", 0.2937, 0.6113, 0.5381], ["O", 0.4216, 0.0266, 0.9125], ["Ho", 0.4863, 0.62, 0.8361], ["Ho", 0.8257, 0.8578, 0.1705], ["Mg", 0.6111, 0.0531, 0.6461], ["Ho", 0.4746, 0.5429, 0.5543], ["O", 0.3477, 0.2715, 0.2464], ["Ho", 0.0463, 0.66, 0.1758], ["O", 0.5145, 0.9829, 0.5267], ["Mg", 0.021, 0.3447, 0.7124], ["O", 0.6047, 0.635, 0.6678], ["O", 0.1539, 0.2253, 0.1213], ["O", 0.8803, 0.2195, 0.0349], ["Mg", 0.8413, 0.1301, 0.8869], ["Ho", 0.1607, 0.3909, 0.2358], ["O", 0.1897, 0.4062, 0.6811], ["Ho", 0.1342, 0.5129, 0.5268], ["O", 0.089, 0.0259, 0.3076], ["O", 0.7794, 0.5582, 0.4526]]}, "run_times": ["r²SCAN and HSE06 on the channel in our DFT code, 2 runs (3 to 12 atoms): 10 to 58 s each on 16 vCPUs (AMD EPYC).", "melt, quench and vibrations of the glass with PET-MAD, 6 runs (108 atoms): 974 to 2,386 s each on 4 vCPUs (AMD EPYC, Intel Xeon).", "r²SCAN relaxation of the glass in our DFT code, 6 runs (108 atoms): 104 to 237 s each on 16 vCPUs (AMD EPYC).", "levels of the glass in our DFT code, once with HSE06 and twice with dielectric-dependent PBE0, 6 runs (108 atoms): 249 to 486 s each on 16 vCPUs (AMD EPYC, Intel Xeon).", "melt and quench of the film with PET-MAD, 16 runs (147 atoms): 894 to 2,949 s each on 4 vCPUs (AMD EPYC, Intel Xeon).", "relaxation of the sheet on the film with PET-MAD and D3, 16 runs (183 atoms): 288 to 731 s each on 4 vCPUs (AMD EPYC, Intel Xeon).", "r²SCAN+rVV10 relaxation of the stack in our DFT code, 16 runs (183 atoms): 102 to 398 s each on 16 vCPUs (AMD EPYC, Intel Xeon)."]}